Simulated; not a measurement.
{"formula": "C14H16N2NiO6", "space_group": "P2_1/c", "property": "band gap", "method": {"name": "HSE06, without phonons or spin–orbit coupling", "program": "dft", "known_error": "In our tests on 44 magnetic insulators of 3d metals, HSE06 missed the measured gap, mostly an edge of absorption, by 0.7 eV on average, and was usually too wide."}, "notes": ["The least direct gap is taken within one spin.", "Excitations within a partly filled d shell can absorb light far below this gap.", "Coordinates of k are in the reciprocal axes of the conventional cell.", "The remaining notes are on the crystal's structure and ground state.", "r²SCAN+rVV10 can choose the wrong magnetic order, or give one to a crystal that really has none."], "caution": "The crystal's structure or ground state is in some doubt; see the notes after the results.", "structure": {"cell": {"a": 8.159, "b": 6.999, "c": 12.786, "beta": 115.64}, "sites": [["N", "4e", 0.2784, -0.0028, 0.0755], ["H", "4e", 0.0441, 0.1133, 0.2111], ["H", "4e", 0.0536, 0.7072, 0.8656], ["H", "4e", 0.1986, 0.04, 0.792], ["H", "4e", 0.2281, 0.1179, 0.6028], ["H", "4e", 0.2734, 0.7115, 0.1079], ["H", "4e", 0.3854, 0.0518, 0.5473], ["H", "4e", 0.3536, 0.7291, 0.8645], ["H", "4e", 0.3889, 0.1707, 0.3076], ["Ni", "2a", 0, 0, 0], ["C", "4e", 0.1285, 0.1561, 0.422], ["C", "4e", 0.2859, 0.1589, 0.5429], ["C", "4e", 0.3456, 0.0307, 0.8299], ["C", "4e", 0.3623, 0.6701, 0.6143], ["C", "4e", 0.3792, 0.1527, 0.0825], ["C", "4e", 0.4317, 0.6427, 0.3702], ["C", "4e", 0.451, 0.1911, 0.8381], ["O", "4e", 0.0041, 0.2213, 0.8967], ["O", "4e", 0.0155, 0.1775, 0.1365], ["O", "4e", 0.1293, 0.0274, 0.3531]], "relaxed_in": "r²SCAN+rVV10", "starting_structure": "a measured one from the Crystallography Open Database"}, "values": {"band_gap_eV": 4.16, "gap_type": "indirect", "valence_top_at": "Γ", "conduction_bottom_at": "zone-boundary point k = (0.5, 0, 0)", "least_direct_gap_eV": 4.22, "least_direct_gap_at": "zone-boundary point k = (0.5, 0, 0)"}, "ground_state": {"method": "r²SCAN+rVV10", "program": "dft", "energy_above_hull_meV_per_atom": 137, "band_gap_eV": 2.58, "magnetic_order": "ferromagnetic", "kind_of_order_is_decided_in_this_method": false}, "notes_on_the_results": {"notes": ["Both edges belong to the majority spin.", "The remaining notes are on the crystal's structure and ground state.", "Its volume ends 6% smaller than in the measured structure from which it began. The calculation leaves out thermal and zero-point expansion.", "The magnetic order is undecided, since the lowest states are too close to rank with confidence."]}, "run_times": {"this_property": ["HSE06 single point with band energies (78 atoms, 12 k-points, bands at 6 k-points, spin-polarised): 2.1 min on 32 vCPUs (Intel Xeon)."]}}